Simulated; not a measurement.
{"formula": "C13H15Cl2NO3Ru", "space_group": "P-1", "property": "band gap", "method": {"name": "HSE06, without phonons or spin–orbit coupling, but for the values that name the coupling", "program": "dft", "known_error": ""}, "notes": ["If this gap lies between the filled and the empty d levels of Ru, excitations within that shell can absorb light far below it.", "Coordinates of k are in the reciprocal axes of the conventional cell."], "values": {"band_gap_eV": 3.92, "gap_type": "indirect", "valence_top_at": "zone-boundary point k = (0, 0.5, 0.5)", "conduction_bottom_at": "Γ", "least_direct_gap_eV": 3.99, "least_direct_gap_at": "zone-boundary point k = (0.5, 0.5, 0)", "band_gap_with_spin_orbit_eV": 3.9}, "structure": {"cell": {"a": 7.943, "b": 8.362, "c": 11.314, "alpha": 84.5, "beta": 80.72, "gamma": 76.08}, "sites": [["N", "2i", 0.2216, 0.0315, 0.1288], ["H", "2i", -0.0226, 0.2078, 0.2876], ["H", "2i", 0.0336, 0.3374, 0.4605], ["H", "2i", 0.0958, 0.1043, 0.7196], ["H", "2i", 0.1197, 0.4958, 0.0444], ["H", "2i", 0.1223, 0.2596, 0.8881], ["H", "2i", 0.1, 0.0867, 0.1063], ["H", "2i", 0.1746, 0.8093, 0.3845], ["H", "2i", 0.2661, 0.6393, 0.8153], ["H", "2i", 0.2526, 0.4783, 0.647], ["H", "2i", 0.3136, 0.0545, 0.059], ["H", "2i", 0.3432, 0.4495, 0.8267], ["H", "2i", 0.381, 0.4117, 0.1471], ["H", "2i", 0.4074, 0.572, 0.3185], ["H", "2i", 0.4177, 0.8766, 0.6203], ["H", "2i", 0.4726, 1.0029, 0.7972], ["Ru", "2i", 0.2327, 0.7707, 0.1254], ["C", "2i", 0.0023, 0.7841, 0.2577], ["C", "2i", 0.0127, 0.3045, 0.8384], ["C", "2i", 0.1233, 0.5564, 0.1241], ["C", "2i", 0.1095, 0.1867, 0.3092], ["C", "2i", 0.141, 0.2588, 0.4066], ["C", "2i", 0.1538, 0.7353, 0.317], ["C", "2i", 0.2498, 0.0953, 0.235], ["C", "2i", 0.2724, 0.5087, 0.1822], ["C", "2i", 0.2875, 0.5987, 0.2792], ["C", "2i", 0.312, 0.2371, 0.4312], ["C", "2i", 0.354, 0.3202, 0.5289], ["C", "2i", 0.4203, 0.0692, 0.2611], ["C", "2i", 0.4505, 0.1394, 0.3589], ["O", "2i", 0.2183, 0.4321, 0.5787], ["O", "2i", 0.2909, 0.5387, 0.7724], ["O", "2i", 0.4989, 0.2897, 0.5599], ["Cl", "2i", 0.1915, 0.8568, 0.9176], ["Cl", "2i", 0.4564, 0.2487, 0.9434]], "relaxed_in": "r²SCAN+rVV10", "starting_structure": "a measured one from the Crystallography Open Database"}, "ground_state": {"method": "r²SCAN+rVV10", "program": "dft", "energy_above_hull_meV_per_atom": 167, "band_gap_eV": 2.83, "magnetic_order": "none"}, "notes_on_the_results": {"notes": ["The gap with spin–orbit coupling is HSE06's, less the 0.02 eV that the coupling takes from the gap in r²SCAN on this structure.", "The remaining notes are on the crystal's structure and ground state.", "Its volume ends 7% smaller than in the measured structure from which it began. The calculation leaves out thermal and zero-point expansion."]}, "run_times": {"this_property": ["HSE06 single point with band energies (70 atoms, 12 k-points, bands at 8 k-points): 47 s on 32 vCPUs (Intel Xeon).", "r²SCAN single point, 2 runs (70 atoms): 21 s (18 k-points) and 44 s (60 k-points) on 16 vCPUs (Intel Xeon).", "r²SCAN single point with band energies, 3 runs (70 atoms, 18 k-points): from 15 s (bands at 17 k-points) to 24 s (bands at 69 k-points) on 16 vCPUs, summing to 62 s.", "r²SCAN+SOC single point with band energies (70 atoms, 18 k-points, with a search for the band edges over many further k-points): 33 s on 16 vCPUs (AMD EPYC).", "Together these used 68 vCPU-minutes.", "Of these, the runs added for a study of the band edges with spin–orbit coupling (methods run: r²SCAN, r²SCAN+SOC) used 43 vCPU-minutes.", "A calculation may also rest on runs that weren't added for it."]}}